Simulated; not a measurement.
{"formula": "KPbSnBr5", "space_group": "C2/c", "property": "Mössbauer parameters", "of": {"nucleus": "119Sn"}, "method": {"name": "r²SCAN+rVV10", "program": "dft", "known_error": "In our tests its isomer shifts missed 27 measured ones by 0.12 mm/s on average, and its splittings were typically a quarter off, and too large for tin(II)."}, "notes": ["The parameters are for atoms at rest. Velocities are for the γ ray of 23.87 keV. The splitting has the sign of eQVzz, for the excited level's tabulated quadrupole moment Q of −132 mb (Stone, IAEA, INDC(NDS)-0833, 2021).", "The isomer shift is against CaSnO₃ or SnO₂, from the density at the nucleus by a straight line that is fitted to the measured shifts of 27 sites. How well it ranks similar crystals hasn't been tested.", "Spin–orbit coupling is left out, which can move the gradients at and beside Pb and Sn. In our tests it moved some heavy elements' by next to nothing, and Bi's in Bi₂Se₃ by over half.", "The remaining notes are on the crystal's structure and ground state.", "Without spin–orbit coupling, the gap in r²SCAN+rVV10 of a halide of Tl or Pb is typically about 10% too narrow.", "With spin–orbit coupling a gap in r²SCAN+rVV10 is usually too narrow, so it needn't be nearer the real one than the gap without."], "values": {"sites": {"Sn": {"isomer_shift_mm_per_s": 3.92, "quadrupole_splitting_mm_per_s": 0.62, "Vzz_1e21_V_per_m2": -6.91, "asymmetry": 0.69, "Vzz_axis": "along b"}}}, "structure": {"cell": {"a": 10.674, "b": 11.626, "c": 10.318, "beta": 112.97}, "sites": [["K", "4e", 0, 0.0906, 0.25], ["Pb", "4c", 0.25, 0.25, 0], ["Sn", "4e", 0, 0.506, 0.25], ["Br", "4e", 0, 0.8106, 0.25], ["Br", "8f", 0.0132, 0.3361, 0.0714], ["Br", "8f", 0.2038, 0.0107, 0.0893]], "relaxed_in": "r²SCAN+rVV10", "starting_structure": "a calculated one from the Alexandria database"}, "ground_state": {"method": "r²SCAN+rVV10", "program": "dft", "energy_above_hull_meV_per_atom": 77, "magnetic_order": "none"}, "notes_on_the_results": {"notes": ["By Löwdin's projections, Sn's valence shell holds 1.92 s and 1.50 p electrons, of which the p orbital along the axis of Vzz holds 0.55 electrons, and the two across it 0.47 each on average. These counts move charge from anions to cations, so they compare only between sites with like neighbours, and to about 0.03 electron. In our tests an imbalance of under 0.2 electron followed the gradient poorly. In a few test crystals an s electron was worth about +3.6 mm/s of shift, and a p electron −0.4."]}, "run_times": {"this_property": ["r²SCAN+rVV10 single point with electric field gradients (16 atoms, 96 k-points): 16 s on 16 vCPUs (Intel Xeon).", "r²SCAN+rVV10 single point (16 atoms, 96 k-points): 32 s on 16 vCPUs (Intel Xeon).", "Together these used 13 vCPU-minutes."]}}